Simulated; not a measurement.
{"formula": "CsAgTiO3", "space_group": "C2/c", "property": "orbital make-up of the electronic states", "method": {"name": "r²SCAN, with Löwdin's projections of the states", "program": "our DFT code", "known_error": "In our tests on 61 crystals, our DFT code and VASP agreed within 0.05 eV on a centre and 1 point on a share nine times in ten, but another choice of orbitals often changes a share by 10 to 60% of itself, and typically moves a centre by 0.1 eV, or by 0.3 for an early metal's d and 0.7 for a metal's p."}, "notes": ["Our DFT code projects the states on free atoms' orbitals, made orthogonal by Löwdin's method, and our own script averages over energy, so counts and shares are approximate.", "A shell's centre is the mean energy of the middle 80% of its filled states, over all its element's atoms, and its marks are the means around their 10% and 90% points. Its count includes its share of the bonds, so a formally empty shell has one too.", "What a shell has below the lowest energy that is counted, as in the 2s bands of N, O and F, is left out, so its count can be short.", "Energies are from the valence-band top, and states are counted down to −12 eV, or −17 for Cs 5p. A shell may have gaps between its marks, so its centre is a mean and needn't be a level. Weight in a distant band can pull a mark far out, and the centre too.", "The shares of the highest filled and the lowest empty state are means over any states that are degenerate with them. Those within 0.3 eV can differ, since a flatter band nearby can outweigh that state.", "The empty d shell of Cs isn't projected on, so the other atoms' shares take in part of that weight.", "These states are calculated without spin–orbit coupling, which would split Cs 5p.", "The remaining notes are on the crystal's structure and ground state.", "r²SCAN puts Cu's and Ag's filled d levels too high, so such a compound's gap is typically 0.8 to 1.5 eV too narrow, and can close."], "caution": "Some of these results are doubtful; see the notes after them.", "structure": {"cell": {"a": 6.471, "b": 12.685, "c": 5.616, "beta": 100.86}, "sites": [["Cs", "4e", 0, 0.2547, 0.25], ["Ag", "4e", 0, 0.5322, 0.25], ["Ti", "4e", 0, 0.9527, 0.25], ["O", "4e", 0, 0.817, 0.25], ["O", "8f", 0.1901, 0.0182, 0.0694]], "relaxed_in": "r²SCAN", "starting_structure": "a calculated one, made by putting other elements into a structure from the Materials Project or the Crystallography Open Database and relaxing it with the learned potential PET-OMat"}, "values": {"filled_shells": {"Cs 5p": {"electrons_per_atom": 5.9, "centre_eV": -7.7, "lower_mark_eV": -8.1, "upper_mark_eV": -7.0}, "Ag 4d": {"electrons_per_atom": 9.7, "centre_eV": -2.91, "lower_mark_eV": -4.6, "upper_mark_eV": -1.2}, "Ti 3d": {"electrons_per_atom": 2.1, "centre_eV": -3.15, "lower_mark_eV": -5.0, "upper_mark_eV": -1.8}, "O 2p": {"electrons_per_atom": 5.0, "centre_eV": -2.64, "lower_mark_eV": -4.8, "upper_mark_eV": -1.0}}, "shares_within_0.3_eV_of_the_valence_band_top_percent": {"Ag 4d": 48, "O 2p": 34, "Ti 3d": 5, "the rest": 13}, "shares_within_0.3_eV_of_the_conduction_band_bottom_percent": {"Ti 3d": 43, "Ag 4d": 6, "O 2p": 2, "the rest": 49}, "shares_of_the_highest_filled_state_percent": {"Ag 4d": 48, "O 2p": 34, "Ti 3d": 6, "the rest": 12}, "shares_of_the_lowest_empty_state_percent": {"Ti 3d": 38, "Ag 4d": 8, "O 2p": 1, "the rest": 53}}, "ground_state": {"method": "r²SCAN", "program": "our DFT code", "energy_above_hull_meV_per_atom": 44, "magnetic_order": "none"}, "notes_on_the_results": {"notes": ["The highest energy at which Cs 5p holds most of the states is −7.06 eV, and the next band begins 1.05 eV above that.", "The rest of the states lies in shells that aren't named, such as most elements' outer s, or in no orbital, as between the atoms. At the conduction-band bottom it is so large that the named shells are a poor description. Most metals' empty p shells aren't projected on, so their neighbours' counts and shares take in part of that weight."]}, "run_times": {"this_property": ["Our DFT code, r²SCAN single point with density of states (12 atoms, 5×5×5 k-mesh, 10×10×10 k-mesh for the density of states): 45 s on 16 vCPUs (Intel Xeon)."]}}